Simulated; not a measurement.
{"material": "amorphous SiO₂/largely crystalline HfO₂ with an oxide layer of 75% Ho and 25% Nb", "family": "dipole layers between amorphous silica and largely crystalline hafnia", "design": {"dopant": "Nb", "codopant": "Ho", "share": 75}, "added_cations_1e14_per_cm2": {"Ho": 5.44, "Nb": 1.81}, "method": "Learned potentials made this structure. NEP89 quenched the two films, and PET-MAD relaxed them, and then, with every mass set to 25 u, melted the middle of the stack at 5000 K, held it at 3200 K for 4.5 ps, cooled it to 1400 K in 9 ps and then to 100 K, and relaxed it. r²SCAN in our DFT code at 500 eV (PAW, Γ point, dipole correction) then relaxed it for up to 12 steps, towards 0.12 eV/Å. Atoms tagged 0 stayed where the potentials put them, and those tagged 2 moved as one body. The undoped stacks' and crystalline oxides' values were calculated beforehand in our DFT code, with the same PAW files. A threshold shift is the vacuum step of a blank, which is the same stack with a layer of HfO₂, less this stack's. The learned potential is poor for open 4f shells, so it melted Y in place of Ho, and only the DFT relaxation tells the two apart. There Ho is trivalent, with its 4f electrons held in the core, so their levels are left out of the gap.", "check_against_measurements": "This method missed its check: for six elements, differences between mean shifts were 0.32 V off, where 0.25 was allowed and predicting no change gives 0.44. That supports a large change's direction, and not its size. The other quantities are unchecked. No measured shift was compared for Ho. No measured shift was compared for Nb.", "limits": "There is no silicon channel, gate metal or fixed charge, and the layer was put at the interface by hand. The potentials have no explicit long-range electrostatics. PET-MAD's energies favour large dipoles more than r²SCAN's do, so it probably exaggerates differences between layers. The slab's free faces can set its gap. The melt's height is fixed by an assumed volume for each oxide, which the added thickness mostly repeats.", "note": "This is one small glass. Its step scatters from glass to glass by 0.6 to 1.2 V, depending on the layer, so only the mean of many is a prediction. A state's shares are as our DFT code divides it among the atoms, and another division would give other shares.", "caution": "Some of these results are doubtful; see the notes after them.", "zero_of_the_shifts": "The blank only adds HfO₂ to HfO₂, which should shift nothing, yet its vacuum step lies 0.26 ± 0.05 V from that of the stack with no layer, for an unknown cause. So the zero of these shifts is unsure by about that much, and those from the blank were mostly more negative than the measured ones.", "threshold_shift_of_all_cells_V": {"mean": -0.393, "standard_error": 0.077, "cells": 127, "mean_from_the_stack_with_no_layer": -0.137}, "r2SCAN": {"vacuum_step_hafnia_less_silica_eV": -0.473, "slab_gap_eV": 3.126, "highest_filled_state_shares": {"O": 0.95, "Si": 0.0, "Hf": 0.05, "Nb": 0.0, "Ho": 0.0}, "lowest_empty_state_shares": {"O": 0.36, "Si": 0.01, "Hf": 0.04, "Nb": 0.55, "Ho": 0.05}, "threshold_shift_V": -0.756, "largest_force_left_eV_per_angstrom": 0.099, "dopants": {"Ho": {"effective_coordination_number": 4.79, "oxygen_bond_angstrom": 2.206, "share_of_its_oxygens_on_Si": 0.52, "share_of_its_oxygens_on_Hf": 0.3}, "Nb": {"effective_coordination_number": 3.96, "oxygen_bond_angstrom": 1.87, "share_of_its_oxygens_on_Si": 0.11, "share_of_its_oxygens_on_Hf": 0.56}}, "Si_O_Si_bridges": 42, "oxygens_on_one_Si": 12, "O_O_bonds": 0}, "structure_from_the_learned_potentials": {"cell_angstrom": [10.5, 10.5, 30.0], "elements": "O Si O O Si Si O O O O O Si O Si O Si O O Si O O O O Si Si O Si O Si O Si O O O Si Si O O Si O O O Si O Si O Si Si Si O O O Si Si O O O Si O O O O O O O Si O O O O O O O O O Hf Hf O O O O O O O O Hf O O O O O O O Hf O O O O O O Hf Hf O O O O Hf O Hf Hf O O O Hf Hf O O O O Hf O O O Hf O Hf O O O Hf Hf Hf O Hf O Hf O Hf Hf Hf Hf O O Hf Nb O Ho O Nb O Ho O Ho O O O O O Ho Ho O O Ho O O O", "tags": "1000001100100110001011011011110010101011100100010011000011100010000010102122111222221221122212122111122111111221111212211121222222222211112211111111111111111111111111", "positions_angstrom": [[8.907, 9.396, 9.912], [5.124, 1.172, 6.505], [5.323, 3.706, 8.843], [8.865, 1.651, 6.208], [7.66, 2.62, 6.727], [10.136, 1.412, 7.178], [7.261, 7.718, 14.543], [3.528, 0.229, 10.888], [8.237, 4.099, 6.475], [4.528, 6.225, 8.849], [1.724, 7.436, 12.437], [8.641, 9.618, 8.335], [7.549, 8.554, 5.484], [3.576, 0.966, 12.368], [1.37, 2.904, 10.088], [0.167, 6.698, 8.869], [8.772, 8.165, 7.633], [3.753, 8.69, 9.31], [2.797, 9.933, 9.684], [9.89, 0.076, 8.057], [9.281, 3.341, 10.799], [5.15, 1.24, 12.794], [0.75, 8.021, 8.073], [0.234, 7.527, 11.939], [10.314, 9.957, 10.562], [2.434, 0.303, 8.369], [6.234, 8.374, 11.55], [7.538, 7.562, 12.015], [2.325, 3.602, 11.187], [3.405, 4.382, 10.281], [5.025, 7.752, 8.894], [9.002, 6.321, 5.665], [6.241, 1.662, 10.488], [10.246, 2.674, 8.207], [6.882, 7.032, 15.953], [6.013, 2.256, 9.04], [10.193, 9.158, 12.028], [3.163, 4.462, 7.446], [10.342, 2.525, 9.879], [2.944, 2.428, 12.128], [6.834, 9.951, 11.93], [3.552, 1.296, 6.125], [1.809, 5.321, 7.144], [2.97, 0.01, 13.511], [9.44, 5.14, 6.693], [1.423, 5.681, 8.697], [2.34, 0.419, 6.759], [8.414, 3.304, 12.204], [8.935, 7.883, 6.024], [7.305, 10.165, 7.611], [1.312, 9.486, 10.206], [9.836, 6.846, 13.14], [4.047, 4.688, 8.838], [1.264, 8.144, 6.524], [5.156, 1.198, 8.143], [0.493, 4.634, 6.423], [6.162, 8.149, 9.955], [6.494, 1.077, 11.951], [10.183, 1.041, 10.57], [9.471, 5.82, 8.171], [0.996, 1.225, 6.353], [10.416, 8.448, 5.62], [9.236, 3.954, 13.492], [2.024, 6.709, 6.277], [6.22, 2.295, 6.015], [6.49, 9.203, 6.562], [7.465, 2.416, 8.331], [5.609, 8.139, 7.418], [10.383, 7.015, 10.433], [2.268, 9.375, 6.237], [1.496, 4.595, 12.093], [5.518, 10.246, 5.828], [4.487, 5.085, 24.467], [0.945, 3.327, 18.813], [6.971, 10.334, 22.699], [8.446, 3.334, 24.086], [9.455, 6.786, 20.439], [5.621, 8.623, 20.705], [2.841, 10.108, 18.606], [1.721, 3.331, 22.7], [4.489, 8.583, 24.463], [6.968, 3.335, 22.703], [9.694, 3.343, 22.499], [4.489, 1.584, 24.464], [7.953, 10.162, 18.624], [5.856, 5.085, 22.993], [4.446, 10.336, 22.506], [3.052, 1.439, 20.414], [5.955, 0.02, 15.657], [1.721, 6.831, 22.702], [2.047, 1.579, 24.514], [9.741, 1.586, 24.452], [8.344, 8.593, 20.593], [0.608, 5.081, 22.985], [2.502, 3.573, 14.79], [7.301, 8.585, 24.514], [2.046, 5.079, 24.515], [8.399, 1.699, 20.224], [0.32, 10.266, 18.909], [5.752, 1.252, 20.786], [1.639, 1.379, 19.153], [0.611, 8.58, 22.983], [4.443, 6.836, 22.508], [0.348, 5.088, 20.77], [8.745, 3.98, 18.566], [2.848, 7.118, 18.491], [6.922, 8.376, 19.138], [3.001, 5.318, 20.45], [3.551, 6.747, 16.575], [0.611, 1.58, 22.982], [7.302, 1.583, 24.513], [0.163, 4.015, 16.008], [8.071, 6.731, 18.938], [9.405, 10.352, 20.371], [6.723, 1.599, 19.099], [2.047, 8.582, 24.514], [3.53, 8.662, 15.976], [6.97, 6.834, 22.704], [1.724, 10.332, 22.697], [1.661, 5.291, 19.137], [2.766, 4.824, 17.352], [3.066, 8.576, 20.667], [9.74, 5.086, 24.459], [9.636, 3.412, 20.32], [9.741, 8.582, 24.454], [8.447, 6.832, 24.087], [4.441, 3.339, 22.508], [9.694, 6.835, 22.498], [7.299, 5.084, 24.517], [3.192, 3.33, 24.092], [8.448, 10.332, 24.084], [5.858, 1.583, 22.992], [9.697, 10.335, 22.498], [3.194, 10.33, 24.09], [0.315, 8.599, 20.876], [6.867, 5.083, 19.37], [5.412, 0.04, 18.473], [4.275, 6.816, 20.404], [3.193, 6.83, 24.092], [5.859, 8.584, 22.992], [4.255, 10.365, 20.356], [5.674, 5.327, 20.9], [0.378, 6.9, 18.929], [1.605, 8.596, 19.309], [7.519, 10.355, 16.551], [8.335, 5.0, 20.805], [0.911, 5.198, 13.922], [2.374, 1.694, 17.09], [1.894, 3.417, 16.429], [7.867, 1.743, 12.548], [3.979, 0.073, 16.714], [4.916, 8.108, 12.386], [8.412, 9.123, 13.395], [7.802, 5.661, 15.9], [8.816, 10.113, 15.304], [0.315, 1.58, 20.774], [5.55, 6.739, 18.779], [7.141, 4.271, 12.081], [3.226, 8.336, 13.663], [8.565, 3.704, 16.513], [2.422, 6.47, 15.004], [5.374, 6.457, 15.924], [7.824, 5.836, 13.344], [7.086, 8.291, 17.01], [7.71, 1.697, 17.012], [6.12, 3.396, 18.587]]}, "structure_after_r2SCAN": {"cell_angstrom": [10.5, 10.5, 30.0], "elements": "O Si O O Si Si O O O O O Si O Si O Si O O Si O O O O Si Si O Si O Si O Si O O O Si Si O O Si O O O Si O Si O Si Si Si O O O Si Si O O O Si O O O O O O O Si O O O O O O O O O Hf Hf O O O O O O O O Hf O O O O O O O Hf O O O O O O Hf Hf O O O O Hf O Hf Hf O O O Hf Hf O O O O Hf O O O Hf O Hf O O O Hf Hf Hf O Hf O Hf O Hf Hf Hf Hf O O Hf Nb O Ho O Nb O Ho O Ho O O O O O Ho Ho O O Ho O O O", "tags": "1000001100100110001011011011110010101011100100010011000011100010000010102122111222221221122212122111122111111221111212211121222222222211112211111111111111111111111111", "positions_angstrom": [[8.907, 9.408, 9.91], [5.124, 1.172, 6.505], [5.323, 3.706, 8.843], [8.865, 1.651, 6.208], [7.66, 2.62, 6.727], [10.136, 1.412, 7.178], [7.331, 7.797, 14.512], [3.536, 0.274, 10.854], [8.237, 4.099, 6.475], [4.528, 6.225, 8.849], [1.761, 7.525, 12.388], [8.641, 9.618, 8.335], [7.549, 8.554, 5.484], [3.559, 1.002, 12.336], [1.326, 2.956, 10.118], [0.167, 6.698, 8.869], [8.772, 8.165, 7.633], [3.753, 8.69, 9.31], [2.805, 9.939, 9.681], [9.89, 0.076, 8.057], [9.235, 3.367, 10.779], [5.13, 1.278, 12.773], [0.75, 8.021, 8.073], [0.262, 7.564, 11.924], [10.319, 9.981, 10.545], [2.434, 0.303, 8.369], [6.246, 8.418, 11.553], [7.547, 7.602, 12.013], [2.304, 3.648, 11.199], [3.401, 4.381, 10.274], [5.025, 7.752, 8.894], [9.002, 6.321, 5.665], [6.248, 1.661, 10.481], [10.246, 2.674, 8.207], [6.901, 7.139, 15.916], [6.013, 2.256, 9.04], [10.201, 9.185, 12.01], [3.163, 4.462, 7.446], [10.313, 2.551, 9.885], [2.918, 2.463, 12.125], [6.858, 9.995, 11.937], [3.552, 1.296, 6.125], [1.809, 5.321, 7.144], [2.933, 0.041, 13.452], [9.44, 5.14, 6.693], [1.423, 5.681, 8.697], [2.34, 0.419, 6.759], [8.397, 3.376, 12.202], [8.935, 7.883, 6.024], [7.305, 10.165, 7.611], [1.315, 9.507, 10.195], [9.87, 6.889, 13.13], [4.047, 4.688, 8.838], [1.264, 8.144, 6.524], [5.156, 1.198, 8.143], [0.493, 4.634, 6.423], [6.158, 8.168, 9.957], [6.492, 1.116, 11.959], [10.166, 1.062, 10.568], [9.471, 5.82, 8.171], [0.996, 1.225, 6.353], [10.416, 8.448, 5.62], [9.253, 4.037, 13.458], [2.024, 6.709, 6.277], [6.22, 2.295, 6.015], [6.49, 9.203, 6.562], [7.465, 2.416, 8.331], [5.609, 8.139, 7.418], [10.383, 7.031, 10.428], [2.268, 9.375, 6.237], [1.508, 4.678, 12.093], [5.518, 10.246, 5.828], [4.607, 5.224, 24.416], [1.063, 3.445, 18.75], [7.092, 10.473, 22.648], [8.566, 3.474, 24.035], [9.569, 6.919, 20.39], [5.735, 8.758, 20.651], [2.95, 10.227, 18.558], [1.842, 3.47, 22.649], [4.609, 8.722, 24.412], [7.089, 3.475, 22.652], [9.814, 3.482, 22.448], [4.61, 1.723, 24.412], [8.044, 10.288, 18.558], [5.977, 5.224, 22.942], [4.567, 10.476, 22.455], [3.154, 1.555, 20.361], [5.994, 0.115, 15.618], [1.842, 6.97, 22.651], [2.167, 1.718, 24.462], [9.862, 1.726, 24.401], [8.456, 8.732, 20.538], [0.728, 5.221, 22.934], [2.492, 3.702, 14.764], [7.421, 8.725, 24.463], [2.166, 5.218, 24.464], [8.51, 1.828, 20.148], [0.422, 10.391, 18.858], [5.868, 1.38, 20.725], [1.745, 1.496, 19.103], [0.731, 8.72, 22.932], [4.563, 6.976, 22.457], [0.464, 5.214, 20.716], [8.884, 4.11, 18.513], [2.949, 7.238, 18.439], [7.034, 8.504, 19.092], [3.119, 5.456, 20.397], [3.557, 6.866, 16.509], [0.732, 1.72, 22.931], [7.422, 1.723, 24.462], [0.172, 4.107, 15.979], [8.195, 6.866, 18.888], [9.516, 10.485, 20.326], [6.823, 1.725, 19.04], [2.167, 8.722, 24.463], [3.522, 8.782, 15.936], [7.091, 6.973, 22.653], [1.844, 10.471, 22.646], [1.774, 5.415, 19.098], [2.818, 4.944, 17.28], [3.172, 8.702, 20.622], [9.86, 5.226, 24.408], [9.752, 3.537, 20.273], [9.862, 8.722, 24.403], [8.568, 6.972, 24.036], [4.562, 3.479, 22.457], [9.814, 6.974, 22.447], [7.42, 5.223, 24.466], [3.312, 3.469, 24.041], [8.568, 10.472, 24.033], [5.979, 1.723, 22.941], [9.818, 10.474, 22.447], [3.314, 10.47, 24.039], [0.427, 8.737, 20.826], [6.987, 5.224, 19.323], [5.498, 0.19, 18.408], [4.396, 6.946, 20.359], [3.314, 6.97, 24.041], [5.98, 8.724, 22.94], [4.369, 10.496, 20.315], [5.796, 5.471, 20.846], [0.492, 7.027, 18.891], [1.718, 8.722, 19.267], [7.569, 10.465, 16.5], [8.452, 5.127, 20.751], [0.919, 5.242, 13.938], [2.467, 1.8, 17.036], [1.918, 3.518, 16.414], [7.839, 1.82, 12.559], [4.033, 0.171, 16.68], [4.921, 8.199, 12.388], [8.447, 9.182, 13.367], [7.786, 5.743, 15.881], [8.846, 10.189, 15.239], [0.427, 1.713, 20.722], [5.664, 6.863, 18.726], [7.135, 4.356, 12.093], [3.228, 8.403, 13.651], [8.59, 3.814, 16.499], [2.387, 6.592, 14.963], [5.376, 6.615, 15.833], [7.86, 5.908, 13.342], [7.132, 8.398, 16.962], [7.778, 1.812, 16.936], [6.268, 3.536, 18.511]]}, "notes_on_the_results": {"known_limit": "Where our DFT code holds a lanthanide's 4f shell in the core, it uses pslibrary's PAW files with an added f projector. That projector was set by agreement with VASP, so a repeat in VASP isn't wholly independent. "}, "run_times": ["melt and quench of 2 cells with the learned potential PET-MAD, 64 runs (166 atoms): 2,017 to 4,886 s each on 4 vCPUs (AMD EPYC, Intel Xeon).", "r²SCAN relaxation in our DFT code, 128 runs (166 atoms): 128 to 1,450 s each on 16 vCPUs (AMD EPYC, Intel Xeon).", "HSE06 single point in our DFT code, 4 runs (166 atoms): 413 to 630 s each on 16 vCPUs (AMD EPYC)."]}